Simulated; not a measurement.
{"series": "Cr on Zn's site in ZnO, at each charge, as a scatterer of heat", "what_changes": "the charge", "about": "These values are gathered from the members' own records, and the series may have further members that aren't given here. A pair of members is compared in the methods that have both. The methods disagree on it if two put it in opposite orders, each by more than any stated margin, and it's otherwise too close to tell if one is within that margin. Signs are counted likewise. A percentage is null where the mean size is within the margin. Agreement between methods doesn't show that they're right.", "quantities": [{"quantity": "the thermal resistivity that 1e20 defects per cm³ add at 300 K, in m K/kW", "methods_and_checks": ["Each value is from VASP's force constants in that method, our T-matrix for one defect, and phono3py's Boltzmann equation, with our own sum over the three lowest branches. HSE06 and PBEsol take part of their force constants from r²SCAN, so the three aren't independent. Scattering by free carriers is left out, and for dopants that give them the measured added resistivity is typically four times r²SCAN's. For other impurities r²SCAN's is typically off by a factor of 1.6, either way. Both missed our pass mark of 1.5. Defects nearly always lower the conductivity, so the tally of signs says little here."], "members": [{"member": "a charge of +2", "r²SCAN": 7.49, "HSE06": 6.89, "PBEsol": 7.49}, {"member": "a charge of +1", "note": "It's rough in PBEsol, for a reason that its own record gives.", "r²SCAN": 9.38, "HSE06": 8.71, "PBEsol": 14.8}], "agreement": {"all methods": {"on_each_member's_sign": {"agree": 2, "disagree": 0}, "on_each_pair's_order": {"agree": 1, "disagree": 0}}, "HSE06 against r²SCAN": {"on_each_member's_sign": {"agree": 2, "disagree": 0}, "on_each_pair's_order": {"agree": 1, "disagree": 0}, "mean_difference": -0.635, "mean_absolute_difference_as_percent_of_the_mean_size": 7.5, "mean_absolute_difference_in_changes_between_members_as_percent_of_their_mean_size": 3.7}, "PBEsol against r²SCAN": {"on_each_member's_sign": {"agree": 2, "disagree": 0}, "on_each_pair's_order": {"agree": 1, "disagree": 0}, "mean_difference": 2.71, "mean_absolute_difference_as_percent_of_the_mean_size": 32.1, "mean_absolute_difference_in_changes_between_members_as_percent_of_their_mean_size": 286.8}}}, {"quantity": "the fall in the conductivity, as a mean over directions, at 300 K with 1e20 defects per cm³, in per cent", "methods_and_checks": ["Each value is from VASP's force constants in that method, our T-matrix for one defect, and phono3py's Boltzmann equation, with our own sum over the three lowest branches. HSE06 and PBEsol take part of their force constants from r²SCAN, so the three aren't independent. Scattering by free carriers is left out, and for dopants that give them the measured added resistivity is typically four times r²SCAN's. For other impurities r²SCAN's is typically off by a factor of 1.6, either way. Both missed our pass mark of 1.5. Defects nearly always lower the conductivity, so the tally of signs says little here."], "members": [{"member": "a charge of +2", "r²SCAN": 25.5, "HSE06": 26.2, "PBEsol": 24.8}, {"member": "a charge of +1", "note": "It's rough in PBEsol, for a reason that its own record gives.", "r²SCAN": 30.0, "HSE06": 31.0, "PBEsol": 39.4}], "agreement": {"margin": 1.0, "all methods": {"on_each_member's_sign": {"agree": 2, "disagree": 0}, "on_each_pair's_order": {"agree": 1, "disagree": 0}}, "HSE06 against r²SCAN": {"on_each_member's_sign": {"agree": 2, "disagree": 0}, "on_each_pair's_order": {"agree": 1, "disagree": 0}, "mean_difference": 0.85, "mean_absolute_difference_as_percent_of_the_mean_size": 3.1, "mean_absolute_difference_in_changes_between_members_as_percent_of_their_mean_size": 6.7}, "PBEsol against r²SCAN": {"on_each_member's_sign": {"agree": 2, "disagree": 0}, "on_each_pair's_order": {"agree": 1, "disagree": 0}, "mean_difference": 4.35, "mean_absolute_difference_as_percent_of_the_mean_size": 18.2, "mean_absolute_difference_in_changes_between_members_as_percent_of_their_mean_size": 224.4}}}, {"quantity": "the guest's mean stiffness against being moved alone, as a change in per cent from that of the atom that it replaces", "methods_and_checks": ["Each value is from VASP's force constants in that method, our T-matrix for one defect, and phono3py's Boltzmann equation, with our own sum over the three lowest branches. HSE06 and PBEsol take part of their force constants from r²SCAN, so the three aren't independent. Scattering by free carriers is left out, and for dopants that give them the measured added resistivity is typically four times r²SCAN's. For other impurities r²SCAN's is typically off by a factor of 1.6, either way. Both missed our pass mark of 1.5."], "members": [{"member": "a charge of +2", "r²SCAN": 150.0, "HSE06": 165.0, "PBEsol": 145.0}, {"member": "a charge of +1", "note": "It's rough in PBEsol, for a reason that its own record gives.", "r²SCAN": 72.0, "HSE06": 72.0, "PBEsol": 85.0}], "agreement": {"margin": 2.0, "all methods": {"on_each_member's_sign": {"agree": 2, "disagree": 0}, "on_each_pair's_order": {"agree": 1, "disagree": 0}}, "HSE06 against r²SCAN": {"on_each_member's_sign": {"agree": 2, "disagree": 0}, "on_each_pair's_order": {"agree": 1, "disagree": 0}, "mean_difference": 7.5, "mean_absolute_difference_as_percent_of_the_mean_size": 6.8, "mean_absolute_difference_in_changes_between_members_as_percent_of_their_mean_size": 19.2}, "PBEsol against r²SCAN": {"on_each_member's_sign": {"agree": 2, "disagree": 0}, "on_each_pair's_order": {"agree": 1, "disagree": 0}, "mean_difference": 4.0, "mean_absolute_difference_as_percent_of_the_mean_size": 8.1, "mean_absolute_difference_in_changes_between_members_as_percent_of_their_mean_size": 23.1}}}]}